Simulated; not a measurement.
{"formula": "CuMgPdO4", "space_group": "Imma", "property": "relaxed structure and formation energy", "method": {"name": "r²SCAN", "program": "dft", "known_error": "On oxides and halides in our tests, it missed measured formation enthalpies by 0.07 eV per atom and volumes by 1% on average. Its competing phases and elements may have used any of our builds. Put on one zero, their energies agreed within 0.13 meV per atom in nine of ten, but about one magnetic run in fifty ended in another state."}, "notes": ["A learned potential took the relaxation's first steps, and DFT finished it. No distortion of lower symmetry was looked for, except any that an order of spins or orbitals brings, so the crystal may be unstable against one.", "The hull is built from a list of measured and predicted phases of these elements, in the same method. Most of those were relaxed by a learned potential and then loosely by DFT, which in a few left the potential's cell as it was.", "In our tests the cohesive energies of 22 transition metals missed by 0.4 eV per atom on average, and a compound carries its elements' errors in proportion.", "A label such as O1 counts that element's sites, in the structure's order.", "Our list of phases has no other structure of this formula, so none was compared.", "r²SCAN binds monovalent Cu in oxides too weakly against divalent Cu and the metal, by about 0.1 eV for each Cu atom in our test against measurement. So it makes Cu₂O unstable against CuO and Cu, though the real one is stable.", "Its gap is called direct or indirect in the zone of the magnetic cell, which is twice as large as the crystal's primitive cell and folds its bands.", "r²SCAN can choose the wrong magnetic order, or give one to a crystal that really has none."], "caution": "Some of these results are doubtful; see the notes after them.", "structure": {"cell": {"a": 5.754, "b": 5.961, "c": 9.012}, "sites": [["Cu", "4c", 0.25, 0.25, 0.25], ["Mg", "4e", 0, 0.25, 0.6554], ["Pd", "4a", 0, 0, 0], ["O", "8h", 0, 0.0291, 0.2229], ["O", "8i", 0.2309, 0.25, 0.982]], "relaxed_in": "r²SCAN", "before_relaxation": {"source": "a calculated one from the Alexandria database", "space_group": "Imma", "cell": {"a": 5.812, "b": 6.054, "c": 9.156}, "sites": [["Cu", "4c", 0.25, 0.25, 0.25], ["Mg", "4e", 0, 0.25, 0.6575], ["Pd", "4a", 0, 0, 0], ["O", "8h", 0, 0.0307, 0.2228], ["O", "8i", 0.232, 0.25, 0.9799]]}}, "values": {"formation_energy_eV_per_atom": -1.262, "energy_above_hull_meV_per_atom": 41, "cohesive_energy_eV_per_atom": 4.27, "band_gap_eV": 0.64, "gap_is_direct": false, "least_direct_gap_eV": 0.78, "density_g_per_cm3": 5.55, "volume_Å3_per_atom": 11.04, "magnetic_order": "antiferromagnetic", "kind_of_order_is_decided_in_this_method": true, "net_moment_μB_per_formula_unit": 0.0, "dimensions_of_bonding": 3, "is_polar": false, "nearest_neighbours_Å": {"Cu–O": 1.97, "Mg–O": 1.98, "Pd–O": 2.0}, "neighbours": {"Cu": "6 O (4 at 1.97 and 2 at 2.42 Å) [CuO₆ octahedron, uneven bonds, angles 81 to 99°]", "Mg": "4 O (2 at 1.98 and 2 at 1.99 Å) [MgO₄ tetrahedron, angles 103 to 113°]", "Pd": "6 O (4 at 2.00 and 2 at 2.02 Å) [PdO₆ octahedron, angles 83 to 97°]", "O1": "2 Cu at 1.97 Å, 1 Mg at 1.99 Å and 1 Pd at 2.02 Å", "O2": "1 Mg at 1.98 Å, 2 Pd at 2.00 Å and 1 Cu at 2.42 Å"}, "shortest_distances_of_other_pairs_Å": {"Cu–Cu": 2.88, "Pd–Pd": 2.98, "Cu–Pd": 3.06, "Mg–Mg": 3.34, "Cu–Mg": 3.42, "Mg–Pd": 3.44}, "lowest_mixture_of_other_formulas": [{"formula": "Mg2PdO4", "space_group": "Cmmm", "share_of_atoms": 0.4, "formation_energy_eV_per_atom": -1.952, "structure_is_by_analogy": true}, {"formula": "MgPd3O6", "space_group": "Cmmm", "share_of_atoms": 0.286, "formation_energy_eV_per_atom": -1.053, "structure_is_by_analogy": true}, {"formula": "Cu3O4", "space_group": "P2_1/c", "share_of_atoms": 0.2, "formation_energy_eV_per_atom": -0.668, "structure_is_by_analogy": true}, {"formula": "CuO", "space_group": "C2/c", "share_of_atoms": 0.114, "formation_energy_eV_per_atom": -0.771, "structure_is_from": "the Materials Project"}], "energy_above_that_mixture_meV_per_atom": 41}, "notes_on_the_results": {"notes": ["Through its 6 O, Cu shares edges with 2 Cu and 4 Pd, and corners with 6 Mg. Through its 4 O, Mg shares corners with 6 Cu and 6 Pd. Through its 6 O, Pd shares edges with 4 Cu and 2 Pd, and corners with 6 Mg.", "The formation energy is relative to fcc Cu, hcp Mg, fcc Pd (ferromagnetic in r²SCAN, unlike the real metal; the moments lower that metal by about 10 meV per Pd atom) and O₂ molecules.", "Without a U, the gap in r²SCAN of a compound with moments on an open d shell can be several times too narrow."]}, "run_times": {"relaxation_and_ground_state": ["The learned potential PET-MAD, first guess at the structure, which DFT may not use (14 atoms): 21 s on 4 vCPUs (Intel Xeon).", "r²SCAN single point, 5 runs (14 atoms): from 10 s (5×5×5 k-mesh, light settings) to 17 s (5×5×5 k-mesh, spin-polarised, light settings) on 4 vCPUs (AMD EPYC), summing to 70 s.", "r²SCAN single point, 11 runs (spin-polarised): from 10 s (14 atoms, 245 k-points) to 28 s (56 atoms, 32 k-points, light settings) on 16 vCPUs (AMD EPYC), summing to 3.2 min.", "r²SCAN relaxation, 2 runs (spin-polarised): 12 s (14 atoms, 5×5×5 k-mesh, 7 steps) and 60 s (28 atoms, 72 k-points, 4 steps) on 16 vCPUs (AMD EPYC).", "r²SCAN single point with band energies, 3 runs (28 atoms, 128 k-points, spin-polarised): from 36 s (bands at 21 k-points) to 1.8 min (bands at 149 k-points) on 16 vCPUs (AMD EPYC), summing to 3.1 min.", "Together these used 2.1 vCPU-hours."]}}